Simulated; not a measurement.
{"property": "hyperfine couplings of a paramagnetic defect, as ESR and ENDOR would see them", "host": "monoclinic HfO₂", "formula": "HfO2", "defect": "an interstitial N", "symbol": "N_i", "charge": 2, "spin_S": "1/2", "method": "Every coupling is calculated by DFT, and not measured, in the plane-wave PAW program VASP 6.6.1 (a patched build), with the tensors as in Szász, Hornos, Marsman and Gali (Phys. Rev. B 88, 075202). Each is under its method's name: the screened hybrid HSE06; DD-PBE0, an unscreened hybrid with a share of 1/ε∞ = 0.22 of exact exchange (with ε∞ from r²SCAN in our DFT code); the meta-GGA r²SCAN; or the GGA PBEsol. With less exact exchange a trapped carrier tends to spread further. The cell has 144 sites, on r²SCAN's lattice from our DFT code, with the Γ point alone, a cutoff of 400 eV and the PAW files Hf_sv, N and O. The starting structure and the spin came from an earlier search over sites, shapes and spins, in r²SCAN and HSE06 in our DFT code. HSE06 relaxed it at that spin, aiming at forces under 0.05 eV/Å. Each method was then made self-consistent at that one structure and spin, from HSE06's orbitals. The contact term includes VASP's perturbative term for the core's polarisation at N and O, which VASP finds with a GGA's potential in every method. It leaves out the frozen core's polarisation at Hf. No quadrupole coupling is given for Hf, as the field gradient there depends too much on the PAW file or on spin–orbit coupling. The calculation is scalar-relativistic, with no spin–orbit coupling, and so has no g shift and no orbital term. It has no vibrations either. Nuclear spins, moments and abundances are from EasySpin's table, after Stone (IAEA INDC(NDS)-0658 and 0650).", "lab_check": "For nuclei other than transition-metal guests' own, the method passed its check against 73 measured couplings of 45 centres: HSE06's median error in a coupling's size was 7%, with 65 within 30%. DD-PBE0's was 7%, r²SCAN's 10% and PBEsol's 19%. HSE06's median error in 16 measured quadrupole couplings' sizes was 8%, and 58 of 71 centres had the point group of their source's model. Signs weren't checked, and many of the measured values were read from abstracts or from others' tables. Another 8 measured centres have no finished calculation.", "known_error": "In tests in HSE06 on a few centres, the largest coupling of the atom with the most spin changed by up to 7% in a cell twice as large (5 centres, in SiC, AlN, Si₃N₄ and HfO₂), by up to 3% with a higher cutoff and finer grids (9 centres), and by under 1% when relaxed further (10). In the first two of those tests, weaker couplings changed by up to 11% and 6%. All of those were at the Γ point. For five more centres in smaller cells of InGaZnO₄, In₂O₃ and ZnO, three of them at a mean-value point, the higher cutoff and finer grids changed none by over 4%. In narrower gaps the spin reaches further, and the errors are larger: for Se⁺ in Si, in PBEsol, 512 sites on a mesh changed the nearest Si's coupling by about 20%, and a weaker one by over a factor of two. Each PAW file was tested on a few small radicals or free ions, against all-electron X2C in PySCF in the same functional, with the coupling's operator by our own code. Each isotope below has VASP's error in a for the worst test with s-like spin, and for the worst with pure p or d spin, whose a comes from polarisation alone, where there was such a test. Those errors are percentages of the all-electron HSE06 value, and a positive one lies on the side away from zero. With p or d spin, much of r²SCAN's and PBEsol's difference from HSE06 in a is this error in the core's treatment, so b and the atoms' spins compare the functionals more fairly. The field gradients weren't tested in that way. Quadrupole couplings of B, Zn, Ga, Ge and In may be somewhat off. Searching 61 defects again, with three times the random moves, found a lower state at 7 of their 183 stable charges (4%).", "definitions": "Couplings are for H = S·A·I, with the state's whole spin S, and include the sign of the isotope's magnetic moment. The isotropic part a is the contact term. The axial part b is half of the dipolar principal value of largest size, so an axial tensor has a + 2b along its axis and a − b across it. At g = 2, 28.0 MHz splits a line by 1 mT. Vzz is the electric field gradient's principal value of largest size, and η is |Vxx − Vyy|/|Vzz|. In the methods other than HSE06, b and Vzz are from the principal values whose axes lie nearest to HSE06's. An atom's spin is the net spin, in electrons, of all the space that is nearer to it than to any other atom, so a vacancy's is shared among its neighbours. The parts by angular momentum are those within its PAW sphere, which misses much of a diffuse orbital and can take in some of a neighbour's. Places are in Å from the defect's middle. They and the axes are in the Cartesian frame of the primitive cell below. A small v is a vacancy.", "structure_in_HSE06": {"in_words": "One N lies between the sites, with 2 O at 1.35 to 1.36 Å and 4 Hf at 2.40 to 2.93 Å.", "atoms_as_element_x_y_z_spin": ["N 0.00 0.00 0.00 0.68", "O 0.32 -0.87 -0.98 0.14", "O 0.64 1.18 -0.25 0.11", "Hf -1.25 -0.39 2.01 -0.01", "O -2.03 1.14 0.66 0.02", "O -0.18 -2.06 1.42 0.01", "O 0.43 0.75 2.38 0.01", "Hf 2.35 0.00 -1.09 0.00", "O -1.50 1.16 -1.97 0.00", "O -2.43 -1.44 0.41 0.00", "Hf -0.94 -2.70 -0.48 0.00", "Hf -1.00 2.70 -0.57 0.01"]}, "spin_on_all_atoms_by_element": {"HSE06": {"Hf": 0.01, "N": 0.68, "O": 0.31}, "DD-PBE0": {"Hf": 0.01, "N": 0.67, "O": 0.31}, "r²SCAN": {"Hf": 0.02, "N": 0.66, "O": 0.32}, "PBEsol": {"Hf": 0.03, "N": 0.61, "O": 0.36}}, "isotopes": {"¹⁴N": {"I": "1", "γ/2π_MHz/T": 3.078, "Q_barn": 0.02044, "natural_abundance_percent": 99.632, "tests_on_radicals": {"with s-like spin": {"all_electron_a_in_HSE06_MHz": 127, "VASP's_error_percent": {"HSE06": 2, "r²SCAN": 13, "PBEsol": 5}}, "with pure p spin": {"all_electron_a_in_HSE06_MHz": 26.2, "VASP's_error_percent": {"HSE06": 6, "r²SCAN": 67, "PBEsol": 22}}, "VASP's_error_in_b_in_HSE06_percent": 3}}, "¹⁷O": {"I": "5/2", "γ/2π_MHz/T": -5.774, "Q_barn": -0.0256, "natural_abundance_percent": 0.038, "tests_on_radicals": {"with s-like spin": {"all_electron_a_in_HSE06_MHz": -275, "VASP's_error_percent": {"HSE06": 3, "r²SCAN": 15, "PBEsol": 6}}, "with pure p spin": {"all_electron_a_in_HSE06_MHz": -58.8, "VASP's_error_percent": {"HSE06": 5, "r²SCAN": 69, "PBEsol": 19}}, "VASP's_error_in_b_in_HSE06_percent": 2}}, "¹⁷⁷Hf": {"I": "7/2", "γ/2π_MHz/T": 1.728, "Q_barn": 3.37, "natural_abundance_percent": 18.6, "tests_on_radicals": {"with pure d spin": "none", "with s-like spin": {"all_electron_a_in_HSE06_MHz": 511, "VASP's_error_percent": {"HSE06": 10, "r²SCAN": 10, "PBEsol": 12}}, "VASP's_error_in_b_in_HSE06_percent": -7}}}, "about_the_shells": "No symmetry was imposed on the runs. The approximate point group has those of the crystal's operations that keep the nearby atoms within 0.07 Å (0.2 Å in a flexible network, if its bonds match), and the main spins and their couplings within 15%, in HSE06 or on a mesh if one was run. Spins and tensors are averaged over it, since the supercell and its k-point often have less symmetry than the defect. Where they split like nuclei by more than that, the group found is too low. A shell is the nuclei of one element that lie about as far from the defect's middle and whose principal values match within about 5% of the largest, by symmetry or by chance. Its values are their mean, and its place, neighbours and axis are those of one of them. Only the defect's own atoms, those with the most spin and the most strongly coupled are given, and none that lies nearly as close to the defect's image in the next cell. The values are for one frozen structure, whose spin can be gathered on fewer atoms than ESR finds. A real centre that hops or tunnels between like distortions shows their average, and one on another of the host's sites may differ.", "approximate_point_group": "C1", "shells": [{"nucleus": "¹⁴N", "count": 1, "role": "the defect's own and the one with the most spin in HSE06", "place_Å": "0.00 0.00 0.00", "neighbours": "2 O at 1.35 to 1.36 Å and 4 Hf at 2.40 to 2.93 Å", "spin_on_each_atom": {"HSE06": 0.678, "DD-PBE0": 0.671, "r²SCAN": 0.661, "PBEsol": 0.607}, "spin_in_its_sphere_in_HSE06": {"s": 0.024, "p": 0.504}, "isotropic_a_MHz": {"HSE06": 45.1, "DD-PBE0": 42.6, "r²SCAN": 62.4, "PBEsol": 26.4}, "core's_part_of_a_in_HSE06_MHz": -42.3, "axial_b_MHz": {"HSE06": 42.8, "DD-PBE0": 42.5, "r²SCAN": 43.0, "PBEsol": 37.7}, "principal_values_in_HSE06_MHz": [131, 3.17, 1.35], "axis_of_b_in_HSE06": "0.79 -0.32 0.52", "quadrupole_coupling_eQVzz/h_MHz": {"HSE06": 5.16, "DD-PBE0": 5.16, "r²SCAN": 5.17, "PBEsol": 5.04}, "η_in_HSE06": 0.39}, {"nucleus": "¹⁷O", "count": 1, "place_Å": "0.32 -0.87 -0.98", "from_the_nearest_atom_with_the_most_spin_Å": 1.35, "neighbours": "1 N at 1.35 Å and 3 Hf at 2.21 to 2.43 Å", "spin_on_each_atom": {"HSE06": 0.137, "DD-PBE0": 0.139, "r²SCAN": 0.139, "PBEsol": 0.149}, "spin_in_its_sphere_in_HSE06": {"s": 0.002, "p": 0.103}, "isotropic_a_MHz": {"HSE06": -17.2, "DD-PBE0": -16.0, "r²SCAN": -25.6, "PBEsol": -7.5}, "core's_part_of_a_in_HSE06_MHz": 19.6, "axial_b_MHz": {"HSE06": -26.4, "DD-PBE0": -26.4, "r²SCAN": -26.0, "PBEsol": -26.3}, "principal_values_in_HSE06_MHz": [-69.9, 10.4, 8.03], "axis_of_b_in_HSE06": "0.81 -0.29 0.51", "quadrupole_coupling_eQVzz/h_MHz": {"HSE06": -11.5, "DD-PBE0": -11.4, "r²SCAN": -11.4, "PBEsol": -10.6}, "η_in_HSE06": 0.19}, {"nucleus": "¹⁷O", "count": 1, "place_Å": "0.64 1.18 -0.25", "from_the_nearest_atom_with_the_most_spin_Å": 1.36, "neighbours": "1 N at 1.36 Å and 3 Hf at 2.24 to 2.42 Å", "spin_on_each_atom": {"HSE06": 0.112, "DD-PBE0": 0.113, "r²SCAN": 0.114, "PBEsol": 0.123}, "spin_in_its_sphere_in_HSE06": {"s": 0.002, "p": 0.081}, "isotropic_a_MHz": {"HSE06": -14.4, "DD-PBE0": -13.4, "r²SCAN": -22.2, "PBEsol": -6.51}, "core's_part_of_a_in_HSE06_MHz": 15.5, "axial_b_MHz": {"HSE06": -21.9, "DD-PBE0": -21.9, "r²SCAN": -21.7, "PBEsol": -22.0}, "principal_values_in_HSE06_MHz": [-58.1, 8.73, 6.28], "axis_of_b_in_HSE06": "0.75 -0.34 0.56", "quadrupole_coupling_eQVzz/h_MHz": {"HSE06": -11.9, "DD-PBE0": -11.9, "r²SCAN": -11.9, "PBEsol": -11.0}, "η_in_HSE06": 0.39}, {"nucleus": "¹⁷⁷Hf", "count": 1, "place_Å": "-1.00 2.70 -0.57", "from_the_nearest_atom_with_the_most_spin_Å": 2.93, "neighbours": "7 O at 2.03 to 2.26 Å and 1 N at 2.93 Å", "spin_on_each_atom": {"HSE06": 0.007, "DD-PBE0": 0.007, "r²SCAN": 0.008, "PBEsol": 0.01}, "spin_in_its_sphere_in_HSE06": {"s": 0.001, "p": 0.001, "d": 0.004}, "isotropic_a_MHz": {"HSE06": 20.9, "DD-PBE0": 21.4, "r²SCAN": 22.6, "PBEsol": 26.3}, "axial_b_MHz": {"HSE06": 1.63, "DD-PBE0": 1.68, "r²SCAN": 1.64, "PBEsol": 2.02}, "principal_values_in_HSE06_MHz": [24.1, 19.4, 19.1], "axis_of_b_in_HSE06": "0.78 -0.63 0.02"}, {"nucleus": "¹⁷O", "count": 1, "place_Å": "-2.03 1.14 0.66", "from_the_nearest_atom_with_the_most_spin_Å": 2.42, "neighbours": "4 Hf at 2.08 to 2.26 Å", "spin_on_each_atom": {"HSE06": 0.019, "DD-PBE0": 0.02, "r²SCAN": 0.021, "PBEsol": 0.024}, "spin_in_its_sphere_in_HSE06": {"s": 0.002, "p": 0.016}, "isotropic_a_MHz": {"HSE06": -12.6, "DD-PBE0": -12.6, "r²SCAN": -13.4, "PBEsol": -12.5}, "core's_part_of_a_in_HSE06_MHz": 2.47, "axial_b_MHz": {"HSE06": -3.54, "DD-PBE0": -3.58, "r²SCAN": -3.84, "PBEsol": -4.01}, "principal_values_in_HSE06_MHz": [-19.7, -9.09, -9.08], "axis_of_b_in_HSE06": "0.78 -0.47 -0.41", "quadrupole_coupling_eQVzz/h_MHz": {"HSE06": -1.17, "DD-PBE0": -1.16, "r²SCAN": -1.14, "PBEsol": -1.08}, "η_in_HSE06": 0.44}, {"nucleus": "¹⁷⁷Hf", "count": 1, "place_Å": "2.35 0.00 -1.09", "from_the_nearest_atom_with_the_most_spin_Å": 2.59, "neighbours": "7 O at 2.02 to 2.24 Å and 1 N at 2.59 Å", "spin_on_each_atom": {"HSE06": 0.001, "DD-PBE0": 0.001, "r²SCAN": 0.001, "PBEsol": 0.004}, "spin_in_its_sphere_in_HSE06": {"d": -0.001}, "isotropic_a_MHz": {"HSE06": 11.3, "DD-PBE0": 11.8, "r²SCAN": 12.0, "PBEsol": 15.7}, "axial_b_MHz": {"HSE06": 0.84, "DD-PBE0": 0.85, "r²SCAN": 0.83, "PBEsol": 1.0}, "principal_values_in_HSE06_MHz": [13.0, 10.9, 10.1], "axis_of_b_in_HSE06": "0.94 0.02 0.33"}, {"nucleus": "¹⁷⁷Hf", "count": 1, "place_Å": "-0.45 -0.34 -3.23", "from_the_nearest_atom_with_the_most_spin_Å": 3.28, "neighbours": "7 O at 2.03 to 2.43 Å", "spin_on_each_atom": {"HSE06": 0.007, "DD-PBE0": 0.007, "r²SCAN": 0.008, "PBEsol": 0.01}, "spin_in_its_sphere_in_HSE06": {"p": 0.001, "d": 0.005}, "isotropic_a_MHz": {"HSE06": 10.1, "DD-PBE0": 10.4, "r²SCAN": 11.2, "PBEsol": 13.4}, "axial_b_MHz": {"HSE06": 1.19, "DD-PBE0": 1.22, "r²SCAN": 1.21, "PBEsol": 1.45}, "principal_values_in_HSE06_MHz": [12.5, 9.0, 8.86], "axis_of_b_in_HSE06": "0.41 -0.20 0.89"}, {"nucleus": "¹⁷⁷Hf", "count": 1, "place_Å": "-1.25 -0.39 2.01", "from_the_nearest_atom_with_the_most_spin_Å": 2.4, "neighbours": "7 O at 2.06 to 2.27 Å and 1 N at 2.40 Å", "spin_on_each_atom": {"HSE06": -0.007, "DD-PBE0": -0.007, "r²SCAN": -0.008, "PBEsol": -0.006}, "spin_in_its_sphere_in_HSE06": {"p": -0.001, "d": -0.006}, "isotropic_a_MHz": {"HSE06": -8.18, "DD-PBE0": -7.95, "r²SCAN": -8.86, "PBEsol": -6.74}, "axial_b_MHz": {"HSE06": -0.67, "DD-PBE0": -0.66, "r²SCAN": -0.76, "PBEsol": -0.52}, "principal_values_in_HSE06_MHz": [-9.52, -7.63, -7.38], "axis_of_b_in_HSE06": "-0.53 -0.15 0.84"}], "agreement_between_methods": {"about": "Each is against HSE06. The overlap is 1 − Σ|s − s′|/Σ(|s| + |s′|) over all atoms, and is 1 where their spins are the same. The counts and the mean are over the shells above that have a principal value of 5 MHz or more in HSE06, and the mean is of the changes' sizes, in the principal value whose axis lies nearest to that of HSE06's largest. DD-PBE0 has nearly HSE06's share of exact exchange in this host, so their agreement is little test.", "DD-PBE0": {"overlap_of_the_atoms'_spins": 0.99, "shells_with_the_same_sign_of_a": "8 of 8", "same_strongest_shell": true, "mean_change_in_the_largest_principal_value_percent": 2}, "r²SCAN": {"overlap_of_the_atoms'_spins": 0.98, "shells_with_the_same_sign_of_a": "8 of 8", "same_strongest_shell": true, "mean_change_in_the_largest_principal_value_percent": 9}, "PBEsol": {"overlap_of_the_atoms'_spins": 0.93, "shells_with_the_same_sign_of_a": "8 of 8", "same_strongest_shell": true, "mean_change_in_the_largest_principal_value_percent": 20}}, "host_crystal": {"space_group": "P2_1/c", "primitive_cell_Å": ["5.1136 0.0000 -0.0068", "0.0000 5.1816 0.0000", "-0.8647 0.0000 5.2237"], "supercell_matrix": [[-1, 2, -1], [1, 2, 1], [2, -1, -1]], "nearest_image_Å": 12.4}, "run_times": ["a rough start in PBEsol or PBEsol+U, an HSE06 relaxation, and the couplings in HSE06 and then in the three other methods, in VASP (145 atoms): 9,007 s on 16 vCPUs (AMD EPYC)."]}